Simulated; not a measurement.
{"formula": "LaOs2Al2B", "space_group": "P4/mmm", "property": "plasma frequency and Fermi velocity", "method": {"name": "r²SCAN", "program": "The DFT code and BoltzTraP2 26.3.1", "known_error": "In our tests on 28 metals, its plasma frequencies missed the measured ones by 13% in the median and were mostly too high, most of all in the magnets Fe and FeSn, at 1.7 and 2.6 times the measured."}, "notes": ["BoltzTraP2 interpolated the bands from 468 irreducible k-points. The sums over the Fermi surface are at 300 K, without spin–orbit coupling. The plasma frequency is Drude's, unscreened. All electrons are taken to have one mean free path λ, which isn't calculated. Correlations that make electrons heavier are left out."], "values": {"plasma_frequency_eV": 2.81, "rms_fermi_velocity_1e5_m_per_s": 4.11, "resistivity_times_mean_free_path_1e-16_ohm_m2": 26.9, "lowest_plasma_frequency_eV": 2.59, "highest_plasma_frequency_eV": 3.21, "resistivity_times_mean_free_path_along_best_axis_1e-16_ohm_m2": 26.4, "resistivity_times_mean_free_path_along_worst_axis_1e-16_ohm_m2": 27.2}, "structure": {"cell": {"a": 4.231, "c": 5.655}, "sites": [["La", "1a", 0, 0, 0], ["Os", "2e", 0, 0.5, 0.5], ["Al", "2h", 0.5, 0.5, 0.2447], ["B", "1b", 0, 0, 0.5]], "relaxed_in": "r²SCAN", "starting_structure": "a calculated one from the Open Quantum Materials Database"}, "ground_state": {"method": "r²SCAN", "program": "dft", "energy_above_hull_meV_per_atom": 0, "magnetic_order": "none"}, "notes_on_the_results": {"notes": ["The plasma frequency is 2.59 eV in the ab plane and 3.21 along c, with a root mean square of 2.81. On their own k-mesh, these sums have 0.30 states per eV and atom at the Fermi level.", "The resistivity times λ is 27.2 × 10⁻¹⁶ Ω m² in the ab plane and 26.4 along c, with a harmonic mean of 26.9."]}, "run_times": {"this_property": ["r²SCAN single point with band energies, 4 runs (6 atoms, 567 k-points): from 9 s (bands at 189 k-points) to 14 s (bands at 320 k-points) on 4 vCPUs (AMD EPYC), summing to 47 s.", "r²SCAN single point with band energies (6 atoms, 567 k-points, bands at 468 k-points): 8 s on 16 vCPUs (AMD EPYC).", "BoltzTraP2, band interpolation and Boltzmann transport, 3 runs (6 atoms): from 5 s (2 bands, 84 irreducible k-points) to 5 s (3 bands, 468 irreducible k-points) on 4 vCPUs (AMD EPYC), summing to 15 s.", "Together these used 6.3 vCPU-minutes."]}}